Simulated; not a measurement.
{"formula": "Sr2CdWO6", "space_group": "P2_1/c", "property": "dielectric response", "method": {"name": "r²SCAN perturbation theory, at 0 K", "program": "dft", "known_error": "In our tests against measurements, in r²SCAN, electronic permittivities under 5, in transition metals' compounds, were typically 10% off (4 crystals), and static ones from 20 to 40 were 16% off (20, mostly measured at room temperature)."}, "notes": ["The indices and the reflectance, at normal incidence, hold well below the gap and above the vibrations, and the polarisability is by Clausius and Mossotti's relation. A single permittivity is a mean over directions, and the single index and the reflectance follow from the mean electronic permittivity. The principal indices are listed lowest first, and the birefringence is their spread.", "Tensors have x along a and y in the plane of a and b, and a Born tensor is that of the atom at its site's listed position, with a row for each direction of the field. An element's sites are numbered in the structure's order.", "The listed frequencies are harmonic, at Γ and transverse, with each degenerate set given once. Stability away from Γ wasn't calculated.", "The values leave out spin–orbit coupling.", "The remaining notes are on the crystal's structure and ground state.", "In a wide-gap oxide of Ti, V, Nb, Ta, Mo or W, the gap in r²SCAN is typically 0 to 15% below the measured edge of absorption, by our tests.", "With spin–orbit coupling a gap in r²SCAN is usually too narrow, so it needn't be nearer the real one than the gap without."], "structure": {"cell": {"a": 5.734, "b": 5.853, "c": 9.958, "beta": 125.19}, "sites": [["Sr", "4e", 0.2394, 0.0436, 0.7486], ["Cd", "2a", 0, 0, 0], ["W", "2d", 0.5, 0, 0.5], ["O", "4e", 0.1907, 0.187, 0.4609], ["O", "4e", 0.2702, 0.7314, 0.4531], ["O", "4e", 0.3536, 0.0266, 0.2718]], "relaxed_in": "r²SCAN", "starting_structure": "a calculated one from the Materials Project"}, "values": {"static_permittivity": 22.1, "electronic_permittivity": 4.34, "ionic_permittivity": 17.7, "refractive_index": 2.08, "principal_refractive_indices": [2.072, 2.087, 2.087], "birefringence": 0.015, "reflectance_below_the_gap": 0.123, "electronic_polarisability_Å3_per_formula_unit": 17.2, "static_permittivity_tensor": [[20.9, 0, 0], [0, 21.8, 0], [0, 0, 23.5]], "electronic_permittivity_tensor": [[4.33, 0, 0.03], [0, 4.36, 0], [0.03, 0, 4.32]], "born_charges_e": [{"site": "Sr", "mean": 2.52, "tensor": [[2.57, 0.13, 0.1], [0.17, 2.52, 0.07], [-0.05, 0.16, 2.48]]}, {"site": "Cd", "mean": 2.94, "tensor": [[2.9, 0.24, -0.33], [-0.21, 2.99, 0.02], [0.3, 0.09, 2.95]]}, {"site": "W", "mean": 7.46, "tensor": [[7.46, 0.28, 0.27], [0.01, 7.45, -0.1], [-0.11, -0.1, 7.46]]}, {"site": "O1", "mean": -2.56, "tensor": [[-3.3, 1.14, -0.29], [1.16, -2.6, 0.22], [-0.31, 0.16, -1.77]]}, {"site": "O2", "mean": -2.59, "tensor": [[-2.53, -1.18, -0.31], [-1.17, -3.44, -0.45], [-0.3, -0.42, -1.79]]}, {"site": "O3", "mean": -2.58, "tensor": [[-1.92, 0.01, 0.53], [0.09, -1.69, 0.22], [0.56, 0.24, -4.12]]}], "infrared_active_frequencies_cm-1": [74, 87, 95, 98, 103, 111, 124, 139, 140, 154, 156, 161, 176, 180, 185, 233, 249, 251, 258, 287, 291, 302, 319, 327, 371, 375, 428, 557, 562, 578, 578, 582, 599], "permittivity_that_each_adds": [0.02, 0.32, 0.36, 0.21, 0.03, 0.05, 1.7, 0.1, 0.12, 2.04, 2.58, 2.13, 0.02, 0.67, 0.19, 0.0, 0.01, 0.24, 0.05, 0.78, 0.73, 1.07, 1.34, 1.29, 0.08, 0.03, 0.02, 0.07, 0.52, 0.03, 0.5, 0.43, 0.0], "other_optical_frequencies_cm-1": [106, 110, 112, 128, 142, 155, 158, 175, 179, 205, 245, 261, 391, 410, 435, 436, 442, 461, 555, 565, 567, 702, 804, 816], "highest_polar_longitudinal_frequency_cm-1": 729}, "measured": ["The measured highest Raman-active phonon that isn't an LO mode is 824 cm⁻¹, by Raman scattering (Andrews et al., Dalton Transactions, 2015).", "A measured frequency includes anharmonicity, which a harmonic one leaves out, and a mode that the measurement doesn't see can lie higher.", "Measured: highest zone-centre phonon 824 cm⁻¹ (powder, Raman)."], "ground_state": {"method": "r²SCAN", "program": "dft", "energy_above_hull_meV_per_atom": 0, "magnetic_order": "none"}, "notes_on_the_results": {"notes": ["Of the 17.7 that the ions add to the mean permittivity, 2.58 comes from the vibration at 156 cm⁻¹ (kinetic energy 45% Cd, 29% O, 13% Sr and 13% W), 2.13 from that at 161 cm⁻¹ (62% Cd, 25% O and 13% W) and 2.04 from that at 154 cm⁻¹ (28% W, 27% O, 26% Sr and 19% Cd). The lowest vibration that adds 0.1 or more is at 87 cm⁻¹ (54% W, 18% Sr, 15% Cd and 13% O), and adds 0.32. The polar vibrations' mean frequency, weighted by what each adds and taken over inverse squares, is 172 cm⁻¹.", "The lowest optical vibration's kinetic energy is 43% W, 34% Sr and 14% O, and the highest one's 100% O.", "The structure's symmetry forbids piezoelectricity."]}, "run_times": {"this_property": ["r²SCAN DFPT Γ-point phonons, permittivity and Born charges with their ground state (20 atoms, 36 k-points, further k-points of its own for the field's response): 2.8 min on 4 vCPUs (Intel Xeon 6975P-C)."]}}